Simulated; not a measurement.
{"property": "XPS core-level shifts at a defect", "host": "zinc-blende AlAs", "formula": "AlAs", "space_group": "F-43m", "defect": "a vacancy of As", "symbol": "v_As(+3)", "charge": 3, "series": ["Core-level shifts of the host's atoms around native defects in zinc-blende AlAs"], "method": "Every value is calculated by DFT, and not measured, in the plane-wave PAW program VASP 6.6.1. The cell has 216 sites, on a lattice from r²SCAN in our DFT code, with one mean-value k-point, a cutoff of 320 eV and the PAW files Al_GW and As_GW. The start is the lowest state of this charge in an earlier search of many sites, shapes and spins, in r²SCAN and HSE06. Its relaxation is in the meta-GGA r²SCAN, as a closed shell. That state's bonds, charges and core levels are used to choose at most three atoms, within 5.5 Å of the defect. On that structure, r²SCAN, the screened hybrid HSE06 and the GGA PBEsol give each one's binding energy as the difference of two total energies (ΔSCF), without and with a whole core hole. Its electron leaves the cell, the valence electrons relax, and the atoms and the other core electrons are held. The hole has no spin, and there is no spin–orbit coupling. Such an energy holds a constant of the PAW file, so only its shift is given, from a reference in the same supercell. Our own code aligns each cell with the perfect one by its far atoms' core levels, and takes out the potential of a charged defect's images, as Kumagai and Oba's point charges (Phys. Rev. B 89, 195205) in the crystal's calculated static permittivity. Bader charges are from critic2, with the smooth valence density summed in the whole density's basins, so they can differ from all-electron ones. The warm-ups start from neutral atoms' density, which in a charged cell draws a harmless warning from VASP's mixer (BRMIX).", "definitions": "A positive shift is to a higher binding energy. It's that between two peaks of one sample, with one Fermi level, in the limit of few defects. A defect that moves the Fermi level also moves all the peaks together, which isn't counted. A charged defect's own potential is counted, with no screening by free carriers or by a nearby defect of the other sign. The initial-state part is from the Kohn–Sham core level in the ground state, and the screening part is the rest, which is negative where the electrons screen the hole better than at the reference. The final state is the one that an SCF with a closed shell reached, and there are no satellites, widths or intensities. Few atoms lie beside a dilute defect, so a shift doesn't show that its peak could be seen. A small v is a vacancy.", "lab_check": "This method missed its lab check, whose mark was a mean miss of 25%. On 36 shifts of a host's atom with one or two known bonds changed, r²SCAN's mean miss was 0.63 eV, or 56% of the measured shifts' mean size (59% in HSE06 and 52% in PBEsol). Of the 34 that were measured at 0.3 eV or more, it gave 33 the right sign and 1 almost no shift, but it gave the smaller shift of Si–H in silicon the wrong sign. All are lines of O, C, Si, Ge or As, so no metal's line was checked, and none was measured at a lone defect in a bulk crystal. They are of the same bond at a surface, at an interface or in a film, where its strain, screening and charge differ. Our shift was too large in 13 of the 14 where our defect was charged (mostly O–H), and too small in 15 of the 22 where it was neutral. On 6 shifts between two forms of a guest, mostly in heavily doped or implanted samples, r²SCAN's mean miss was 2.55 eV (89%), with every sign right. Most of that miss is from two shifts in SiO₂ between forms of opposite charge, which it made about 2.5 times too large.", "known_error": "In our tests in r²SCAN, a cell about twice as large moved 35 shifts at 16 charged defects by a mean 0.02 eV (1.5% of their mean size) and at most 0.08, and 12 shifts at 6 neutral ones by a mean 0.04 eV (6%) and at most 0.15, at a deep defect in silicon. A cutoff of 600 eV with harder PAW files for the light elements moved 20 shifts by a mean 0.01 eV (0.7%). Like atoms' core levels in the perfect cells differ by up to 0.04 eV, and mostly by under 0.01, so a shift of under 0.1 eV means little. Searching 61 defects again, with three times the random moves, found a lower state at 7 of their 183 stable charges (4%).", "notes": ["With one k-point, atoms that should be alike beside a deep defect in silicon can differ in their places and shifts, and the most shifted of them is the one given. This host has shown the same error.", "In our tests on a few gas molecules, the frozen core of this PAW file for Al put two Al 2p shifts a mean 0.15 eV (12%) off all-electron ΔSCF's in PySCF.", "This PAW file for As freezes the shallow 3d shell that holds the hole, which can put its shifts off, above all beside O or F. "], "lines": [{"line": "Al 2p", "atom": "Al4", "which": "the Al whose bonds the defect changes most, or one of several such, which is on or near a site of its own, 3.1 Å from the nearest part of the defect", "neighbours_in_r²SCAN": "3 As at 2.39 Å", "Bader_charge_in_r²SCAN_e": 1.9, "against": "the line of Al in the perfect crystal", "note": "With the hole the lowest empty level lies only 0.16 eV in PBEsol above the highest filled one, at this k-point. So some charge may have fallen towards that hole, or another final state may lie close by, and this shift is less sure.", "shift_eV": {"r²SCAN": 1.43, "HSE06": 1.51, "PBEsol": 1.35}, "agreement_between_methods": "The three methods agree on the sign. They span 0.16 eV, or 11% of their mean size.", "parts_in_r²SCAN_eV": {"initial_state": 1.46, "screening": -0.03}, "alignment_and_images_included_in_r²SCAN_eV": 0.62, "reference_sites_in_r²SCAN": [{"neighbours": "4 As at 2.46 Å", "Bader_charge_e": 1.99}]}, {"line": "As 3d", "atom": "As8", "which": "of the As at and around the defect, the one with the largest initial-state shift, which is on or near a site of its own, 4.1 Å from the nearest part of the defect", "neighbours_in_r²SCAN": "4 Al at 2.39 to 2.51 Å", "Bader_charge_in_r²SCAN_e": -1.99, "against": "the line of As in the perfect crystal", "shift_eV": {"r²SCAN": 1.02, "HSE06": 1.02, "PBEsol": 0.95}, "agreement_between_methods": "The three methods agree on the sign. They span 0.07 eV, or 7% of their mean size.", "parts_in_r²SCAN_eV": {"initial_state": 1.04, "screening": -0.02}, "alignment_and_images_included_in_r²SCAN_eV": 0.61, "reference_sites_in_r²SCAN": [{"neighbours": "4 Al at 2.46 Å", "Bader_charge_e": -1.99}]}], "structure_in_r²SCAN": {"shape": "A 4-fold site of As is empty.", "largest_force_eV_per_Å": 0.02, "triplet_above_the_closed_shell_at_this_structure_and_k_point_eV": 1.2, "nearest_and_most_shifted_atoms": {"columns": "atom, x, y and z (Å from the defect's middle), Bader charge (e), and initial-state shift (eV; Al 2p and As 3d) from its own site in the perfect crystal, or for one of the defect's own atoms from its reference", "rows": ["Al1 -1.765 1.765 1.766 +1.89 +1.45", "Al2 -1.766 -1.764 -1.765 +1.89 +1.45", "Al3 1.765 1.766 -1.765 +1.89 +1.45", "Al4 1.767 -1.767 1.764 +1.90 +1.46", "As5 -2.866 2.866 -0.043 -1.99 +1.03", "As6 0.043 -2.865 -2.867 -1.99 +1.04", "As7 2.866 -0.042 -2.867 -1.99 +1.04", "As8 -2.866 -2.867 0.044 -1.99 +1.04", "As9 2.868 2.867 0.044 -1.99 +1.04", "As10 -0.039 -2.866 2.868 -1.99 +1.03", "As11 2.866 0.040 2.868 -1.99 +1.03", "As12 2.869 -2.868 -0.043 -1.99 +1.04", "As13 -2.872 0.042 -2.867 -1.99 +1.03", "As14 -0.041 2.872 -2.867 -1.99 +1.03", "As15 -2.869 -0.041 2.870 -1.99 +1.04", "As16 0.041 2.870 2.870 -1.99 +1.04"]}, "primitive_cell_Å": ["2.8394 -2.8394 0.0000", "-2.8394 0.0000 -2.8393", "2.8394 2.8394 0.0000"], "supercell_matrix": [[-3, -6, -3], [-3, 0, 3], [-3, 0, -3]], "nearest_image_Å": 17}, "run_times": ["r²SCAN relaxation in VASP, with core levels and a triplet's single point (215 atoms): 843 s on 16 vCPUs (AMD EPYC).", "r²SCAN relaxation of the perfect cell in VASP, with core levels (216 atoms): 472 s on 16 vCPUs (AMD EPYC).", "r²SCAN single point in VASP, and its Bader charges in critic2, 2 runs (215 to 216 atoms): 317 to 474 s each on 16 vCPUs (AMD EPYC).", "r²SCAN single points without a core hole and with each, in VASP, from a semilocal warm-up, 3 runs (215 to 216 atoms): 641 to 664 s each on 16 vCPUs (AMD EPYC).", "HSE06 single point without a core hole, in VASP, from a semilocal warm-up, 2 runs (215 to 216 atoms): 947 to 1,290 s each on 16 vCPUs (AMD EPYC, Intel Xeon).", "HSE06 single point with a core hole, in VASP, from a semilocal warm-up, 4 runs (215 to 216 atoms): 1,117 to 1,848 s each on 16 vCPUs (AMD EPYC).", "PBEsol single points without a core hole and with each, in VASP, from a semilocal warm-up, 3 runs (215 to 216 atoms): 235 to 548 s each on 16 vCPUs (AMD EPYC).", "PBEsol single point without a core hole, in VASP, from a semilocal warm-up (216 atoms): 310 s on 16 vCPUs (AMD EPYC)."]}